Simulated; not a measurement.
{"formula": "Fr2Li3Br5", "space_group": "C2/m", "property": "spin–orbit splittings at the band edges", "method": {"name": "r²SCAN with spin–orbit coupling", "program": "dft", "known_error": "In our tests on 11 semiconductors with no atom heavier than tellurium, r²SCAN's split-off energies were typically 5% under the measured ones (in Carrier and Wei, arXiv:cond-mat/0403409), while its gaps are usually too narrow, and its spin splittings have had only one test against measurement (Sakano et al., arXiv:1205.3005)."}, "notes": ["The bands, and so the gap, were made self-consistent with spin–orbit coupling, with no atom moved.", "The crystal has an inversion, which with time reversal keeps every level twofold, so no band's spins are split.", "The remaining notes are on the crystal's structure and ground state.", "Nearly all the compounds of Fr from which the hull is built are copies of like elements' compounds, so a missing competing phase is likelier than usual.", "The gap of a halide in r²SCAN+rVV10 is typically 25 to 35% too narrow, by our tests.", "With spin–orbit coupling a gap in r²SCAN+rVV10 is usually too narrow, so it needn't be nearer the real one than the gap without."], "caution": "Some of these results are doubtful; see the notes after them.", "values": {"r²SCAN_gap_without_the_coupling_eV": 4.87, "r²SCAN_gap_with_the_coupling_eV": 4.73, "valence_top_at": "Γ", "conduction_bottom_at": "Γ", "valence_spin_splitting_meV": 0, "valence_spin_splitting_coefficient_α_eV_Å": 0, "conduction_spin_splitting_meV": 0, "conduction_spin_splitting_coefficient_α_eV_Å": 0}, "structure": {"cell": {"a": 15.972, "b": 4.316, "c": 10.03, "beta": 114.79}, "sites": [["Fr", "4i", 0.189, 0, 0.7256], ["Li", "2a", 0, 0, 0], ["Li", "4i", 0.4539, 0, 0.7077], ["Br", "2d", 0, 0.5, 0.5], ["Br", "4i", 0.1294, 0, 0.3001], ["Br", "4i", 0.4036, 0, 0.0607]], "relaxed_in": "r²SCAN+rVV10", "starting_structure": "a guess, made by putting other elements into another crystal's structure, with its cell estimated from like compounds, by learned potentials and a fit to DFT's volumes"}, "ground_state": {"method": "r²SCAN+rVV10", "program": "dft", "energy_above_hull_meV_per_atom": 12, "magnetic_order": "none"}, "notes_on_the_results": {"notes": ["Without the coupling, the valence edge at Γ has three levels within 240 meV. With it, the second pair of levels there lies 160 meV lower than the first, and the third 358 meV lower. The closest fit to one threefold level has a split-off energy of 228 meV. That doesn't count as a value, since without the coupling another level lies only 50 meV beyond them, and may be among those pairs.", "Without the coupling, the conduction edge isn't a threefold level that lies clear of the other bands, so it gets no split-off energy."]}, "run_times": {"this_property": ["r²SCAN single point, 2 runs (10 atoms): 18 s (36 k-points) and 33 s (120 k-points) on 4 vCPUs (Intel Xeon).", "r²SCAN single point with band energies (10 atoms, 36 k-points, bands at 81 k-points): 12 s on 16 vCPUs (Intel Xeon).", "r²SCAN single point with band energies (10 atoms, 36 k-points, bands at 5 k-points): 15 s on 4 vCPUs (Intel Xeon).", "r²SCAN+SOC single point with band energies (10 atoms, 36 k-points, with a search for the band edges over many further k-points): 96 s on 16 vCPUs (Intel Xeon).", "Together these used 33 vCPU-minutes."]}}